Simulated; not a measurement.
{"formula": "NiCu4Sn", "space_group": "Pmmn", "property": "electric field gradients and quadrupole couplings", "method": {"name": "r²SCAN", "program": "our DFT code", "known_error": "In our tests on 74 crystals, 83 quadrupole couplings of various elements lay typically 10% from the measured ones, and within 25% four times in five, though small ones can be far off."}, "notes": ["The gradients are for atoms at rest. Vzz is the tensor's principal value of largest size. A coupling is the size of eQVzz/h, for the isotope's tabulated quadrupole moment Q (Stone, IAEA, INDC(NDS)-0833, 2021). A site's number counts its element's sites in the structure's order.", "Spin–orbit coupling is left out, which can move the gradients at and beside Sn. In our tests it moved some heavy elements' by next to nothing, and Bi's in Bi₂Se₃ by over half.", "The gradient at Ni is less sure than the known error says. In our repeats of gradients over 0.3 × 10²¹ V/m² that passed our other checks, our DFT code's and VASP's sizes differed by over a quarter at 17 of 48 sites of Ni and 12 of 44 of Ir, against 4% of all others."], "caution": "Some of these results are doubtful; see the notes after them.", "values": {"sites": {"Ni": {"Vzz_1e21_V_per_m2": 3.66, "asymmetry": 0.25, "isotope": "61Ni", "quadrupole_coupling_size_MHz": 14.3, "highest_NQR_line_MHz": 7.24}, "Cu1": {"Vzz_1e21_V_per_m2": 1.64, "asymmetry": 0.83, "Vzz_axis": "at 39° to its shortest bond (to Cu)", "isotope": "63Cu", "quadrupole_coupling_size_MHz": 8.72, "highest_NQR_line_MHz": 4.83}, "Cu2": {"Vzz_1e21_V_per_m2": 1.91, "asymmetry": 0.14, "Vzz_axis": "at 59° to its shortest bond (to Cu)", "isotope": "63Cu", "quadrupole_coupling_size_MHz": 10.1, "highest_NQR_line_MHz": 5.09}, "Sn": {"Vzz_1e21_V_per_m2": -6.21, "asymmetry": 0.4}}}, "structure": {"origin_choice": 2, "cell": {"a": 3.795, "b": 7.841, "c": 5.186}, "sites": [["Ni", "2a", 0.25, 0.25, 0.1193], ["Cu", "4e", 0.25, 0.5777, 0.1155], ["Cu", "4e", 0.25, 0.5849, 0.6436], ["Sn", "2a", 0.25, 0.25, 0.6205]], "relaxed_in": "r²SCAN", "starting_structure": "a calculated one from the Alexandria database"}, "ground_state": {"method": "r²SCAN", "program": "our DFT code", "energy_above_hull_meV_per_atom": 107, "magnetic_order": "none"}, "notes_on_the_results": {"notes": ["At Cu1, a coarser mesh of k-points changes the gradient by 6%.", "At Cu2, a coarser mesh of k-points changes the gradient by 7%.", "By Löwdin's projections, Cu1's d orbitals hold 9.78 electrons, and dxy + dx²−y² − (dxz + dyz)/2 − dz² is +0.01, with z along the axis of Vzz; Cu2's d orbitals hold 9.77 electrons, and dxy + dx²−y² − (dxz + dyz)/2 − dz² is +0.02, with z along the axis of Vzz. These counts move charge from anions to cations, so they compare only between sites with like neighbours, and to about 0.03 electron. A positive imbalance makes Vzz more positive, but uneven p orbitals, which aren't counted, often outweigh it.", "At Ni and Sn, a coarser mesh of k-points may change the gradient by up to a quarter, or by 0.04 × 10²¹ V/m² where it is small.", "Where the asymmetry is near 1, Vzz's sign and axis say little."]}, "run_times": {"this_property": ["Our DFT code, r²SCAN single point with electric field gradients, 2 runs (12 atoms): 18 s (600 k-points) and 49 s (1,188 k-points) on 16 vCPUs (Intel Xeon).", "Our DFT code, r²SCAN single point (12 atoms, 600 k-points): 19 s on 16 vCPUs (AMD EPYC).", "Together these used 23 vCPU-minutes."]}}